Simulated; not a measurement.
{"series": "Al vacancy at the dislocations of AlSb", "what_changes": "the dislocation", "about": "These values are gathered from the members' own records, and the series may have further members that aren't given here. A pair of members is compared in the methods that have both. The methods disagree on it if two put it in opposite orders, each by more than any stated margin, and it's otherwise too close to tell if one is within that margin. Signs are counted likewise. A percentage is null where the mean size is within the margin. Agreement between methods doesn't show that they're right.", "quantities": [{"quantity": "the binding energy at the best place found, with the Fermi level at mid-gap unless a note says otherwise, in eV (positive for attraction)", "methods_and_checks": ["Plane-wave PAW DFT, on periodic arrays of dislocations 1 to 4 nm apart. r²SCAN relaxed the structures, and the other methods are single points. This kind of calculation missed its small check against measurements. In Si, r²SCAN binds neutral O 44% and neutral B 90% more strongly than measured, and neutral Au 53% more weakly, though measurements average over sites. A weaker check of sites, mostly against images of nitride alloys, passed with 9 of 10: in eight cases in GaN, AlN and diamond (four from one experiment) r²SCAN puts the solute on the observed side of the core, as its size alone would, and in GaN it picks the dislocation that gathers more Al, but not the one that gathers more Mg. Binding energies in other hosts, and the charge levels, are unchecked."], "members": [{"member": "30° Shockley partial (Al core)", "note": "Its charge is −1 at the core and −2 in the perfect crystal. Its record lists doubts.", "r²SCAN": 1.23, "HSE06": 1.35, "dielectric-dependent r²SCAN hybrid": 1.3}, {"member": "30° Shockley partial (Sb core)", "note": "Its charge is −2 at the core and −2 in the perfect crystal. Its record lists doubts.", "r²SCAN": 1.08, "HSE06": 1.12, "dielectric-dependent r²SCAN hybrid": 1.13}, {"member": "90° Shockley partial (Al core; double period)", "note": "Its charge is +1 at the core and −2 in the perfect crystal. Its record lists doubts.", "r²SCAN": 1.22, "HSE06": 1.45, "dielectric-dependent r²SCAN hybrid": 1.33}, {"member": "90° Shockley partial (Sb core; double period)", "note": "Its charge is −2 at the core and −2 in the perfect crystal. Its Fermi level is 40% of the way up the gap. Its record lists doubts."}]}]}